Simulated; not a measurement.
{"formula": "La2GaSi2", "space_group": "C2/m", "property": "orbital make-up of the electronic states", "method": {"name": "r²SCAN, with Löwdin's projections of the states", "program": "our DFT code", "known_error": "In our tests on 61 crystals, our DFT code and VASP agreed within 0.05 eV on a centre and 1 point on a share nine times in ten, but another choice of orbitals often changes a share by 10 to 60% of itself, and typically moves a centre by 0.1 eV, or by 0.3 for an early metal's d and 0.7 for a metal's p."}, "notes": ["Our DFT code projects the states on free atoms' orbitals, made orthogonal by Löwdin's method, and our own script averages over energy, so counts and shares are approximate.", "A shell's centre is the mean energy of the middle 80% of its filled states, over all its element's atoms, and its marks are the means around their 10% and 90% points. Its count includes its share of the bonds, so a formally empty shell has one too.", "Energies are from the Fermi level, and states are counted down to −12 eV, or −17 for La 5d, Ga 4s, Ga 4p and Si 3p. A shell may have gaps between its marks, so its centre is a mean and needn't be a level. Weight in a distant band can pull a mark far out, and the centre too.", "Densities of states are of both spins, and are converged to about 5%, except beside narrow peaks and in dips. Those at the Fermi level are averaged over about 0.1 eV, so beside a steep edge they take in its tail.", "The rest of the states lies in shells that aren't named, such as most elements' outer s, or in no orbital, as between the atoms. Most metals' empty p shells aren't projected on, so their neighbours' counts and shares take in part of that weight.", "The d shell of La is wide enough to take in part of the neighbours' states, so its weight in the filled states and at the Fermi level can be too high.", "The f shell of La is empty in the free atom, so its count is mixed in from other states, and its weight in the filled states and at the Fermi level depends much on the projection."], "caution": "The crystal's structure or ground state is in some doubt; see the notes after the results.", "structure": {"cell": {"a": 11.329, "b": 4.227, "c": 10.85, "beta": 110.57}, "sites": [["La", "4i", 0.0886, 0, 0.4099], ["La", "4i", 0.2996, 0, 0.857], ["Ga", "4i", 0.4407, 0, 0.1923], ["Si", "4i", 0.0451, 0, 0.9183], ["Si", "4i", 0.3438, 0, 0.3582]], "relaxed_in": "r²SCAN", "starting_structure": "a calculated one from the Alexandria database"}, "values": {"filled_shells": {"La 5d": {"electrons_per_atom": 2.2, "centre_eV": -2.12, "lower_mark_eV": -7.0, "upper_mark_eV": -0.4}, "La 4f": {"electrons_per_atom": 0.1, "centre_eV": -1.58, "lower_mark_eV": -5.1, "upper_mark_eV": -0.2}, "Ga 4s": {"electrons_per_atom": 1.0, "centre_eV": -7.32, "lower_mark_eV": -9.7, "upper_mark_eV": -3.5}, "Ga 4p": {"electrons_per_atom": 2.2, "centre_eV": -3.25, "lower_mark_eV": -8.1, "upper_mark_eV": -0.8}, "Si 3p": {"electrons_per_atom": 2.8, "centre_eV": -2.6, "lower_mark_eV": -6.2, "upper_mark_eV": -1.0}}, "states_at_the_fermi_level_per_eV_per_atom": 0.3, "mean_states_per_eV_per_atom_in_ranges_from_the_fermi_level": {"−1.5 to 0 eV": 0.53, "−0.3 to 0 eV": 0.32, "0 to 0.3 eV": 0.4, "0 to 1.5 eV": 0.62}, "shares_at_the_fermi_level_percent": {"La 5d": 51, "Si 3p": 21, "La 4f": 9, "Ga 4p": 8, "Ga 4s": 3, "the rest": 8}, "states_at_the_fermi_level_per_eV_per_atom_of_its_element": {"La 5d": 0.39, "La 4f": 0.065, "Ga 4s": 0.043, "Ga 4p": 0.12, "Si 3p": 0.16}}, "ground_state": {"method": "r²SCAN", "program": "our DFT code", "energy_above_hull_meV_per_atom": 36, "magnetic_order": "none"}, "notes_on_the_results": {"notes": ["Within 1.5 eV of the Fermi level the density of states, per eV and atom and averaged over about 0.1 eV, is highest (0.98) at the upper end of that range. Within 1.5 eV of the Fermi level it is lowest (0.29) at −0.05 eV.", "The remaining notes are on the crystal's structure and ground state.", "The crystal's relaxation moved far from the starting structure."]}, "run_times": {"this_property": ["Our DFT code, r²SCAN single point with density of states (10 atoms, 9×9×9 k-mesh, 17×17×17 k-mesh for the density of states): 3.8 min on 16 vCPUs (Intel Xeon)."]}}